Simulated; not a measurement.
{"material": "amorphous SiO₂/largely crystalline HfO₂ with an oxide layer of 50% V and 50% Y", "family": "dipole layers between amorphous silica and largely crystalline hafnia", "design": {"dopant": "V", "codopant": "Y", "share": 50}, "added_cations_1e14_per_cm2": {"V": 3.63, "Y": 3.63}, "method": "Learned potentials made this structure. NEP89 quenched the two films, and PET-MAD relaxed them, and then, with every mass set to 25 u, melted the middle of the stack at 5000 K, held it at 3200 K for 4.5 ps, cooled it to 1400 K in 9 ps and then to 100 K, and relaxed it. r²SCAN at 500 eV (PAW, Γ point, dipole correction) then relaxed it for up to 12 steps, towards 0.12 eV/Å. Atoms tagged 0 stayed where the potentials put them, and those tagged 2 moved as one body. The undoped stacks' and crystalline oxides' values were calculated beforehand in the DFT code, with the same PAW files. A threshold shift is the vacuum step of a blank, which is the same stack with a layer of HfO₂, less this stack's.", "check_against_measurements": "This method missed its check: for six elements, differences between mean shifts were 0.32 V off, where 0.25 was allowed and predicting no change gives 0.44. That supports a large change's direction, and not its size. The other quantities are unchecked. No measured shift was compared for V. Measured with Y alone, in other stacks: −0.14 V for 0.1 nm of its oxide, and −0.22 V for 0.7 nm (Zheng et al., IEEE Transactions on Electron Devices, 2022).", "limits": "There is no silicon channel, gate metal or fixed charge, and the layer was put at the interface by hand. The potentials have no explicit long-range electrostatics. PET-MAD's energies favour large dipoles more than r²SCAN's do, so it probably exaggerates differences between layers. The slab's free faces can set its gap. The melt's height is fixed by an assumed volume for each oxide, which the added thickness mostly repeats.", "note": "This is one small glass. Its step scatters from glass to glass by 0.6 to 1.2 V, depending on the layer, so only the mean of many is a prediction. A state's shares are as the DFT code divides it among the atoms, and another division would give other shares.", "zero_of_the_shifts": "The blank only adds HfO₂ to HfO₂, which should shift nothing, yet its vacuum step lies 0.26 ± 0.05 V from that of the stack with no layer, for an unknown cause. So the zero of these shifts is unsure by about that much, and those from the blank were mostly more negative than the measured ones. This layer's mean shift is negative from the blank and positive from the stack with no layer, so the calculation doesn't show which way it moves a threshold.", "threshold_shift_of_all_cells_V": {"mean": -0.261, "standard_error": 0.068, "cells": 127, "mean_from_the_stack_with_no_layer": 0.007}, "r2SCAN": {"vacuum_step_hafnia_less_silica_eV": -1.057, "slab_gap_eV": 2.1, "highest_filled_state_shares": {"Si": 0.0, "O": 0.95, "Hf": 0.05, "V": 0.0, "Y": 0.0}, "lowest_empty_state_shares": {"Si": 0.0, "O": 0.25, "Hf": 0.03, "V": 0.71, "Y": 0.01}, "threshold_shift_V": -0.184, "largest_force_left_eV_per_angstrom": 0.119, "dopants": {"V": {"effective_coordination_number": 3.96, "oxygen_bond_angstrom": 1.724, "share_of_its_oxygens_on_Si": 0.18, "share_of_its_oxygens_on_Hf": 0.53}, "Y": {"effective_coordination_number": 5.31, "oxygen_bond_angstrom": 2.274, "share_of_its_oxygens_on_Si": 0.45, "share_of_its_oxygens_on_Hf": 0.35}}, "Si_O_Si_bridges": 43, "oxygens_on_one_Si": 10, "O_O_bonds": 0}, "structure_from_the_learned_potentials": {"cell_angstrom": [10.5, 10.5, 30.0], "elements": "Si Si O O O O Si Si O Si Si Si O O Si O O O O O Si Si Si O Si Si O O Si Si O Si O O O O O Si Si O O O O O O O O O O O Si O Si O O O Si O O O Si O O O O O O O O Si Si O O O O O Hf Hf Hf O O O Hf O O O O O Hf O Hf O Hf O O O O Hf O O Hf O Hf Hf Hf O O Hf Hf O Hf O O O O O Hf O O O O O Hf Hf Hf O Hf O Hf O O O O O O Hf O O O O O Hf O Hf O O O O O V Y O O O O O O O Y O O V V O V O Y Y", "tags": "111011101000100000101010100111110001000011100110010010100101111001100101112111111212122221212121122212221112112222121112212121122211112222221121111111111111111111111111", "positions_angstrom": [[10.351, 10.451, 11.412], [8.139, 1.069, 9.419], [2.046, 5.739, 9.799], [2.651, 1.291, 7.434], [9.82, 8.957, 11.712], [8.009, 9.631, 17.072], [3.599, 10.283, 12.676], [8.625, 1.405, 6.325], [8.759, 6.594, 12.478], [2.862, 2.906, 7.365], [1.826, 6.92, 8.718], [10.411, 3.842, 6.275], [4.874, 5.575, 13.168], [6.499, 3.457, 7.598], [7.624, 4.631, 7.642], [4.256, 3.054, 6.444], [7.015, 5.874, 6.818], [8.949, 10.359, 5.902], [5.079, 0.089, 13.164], [7.37, 8.236, 5.777], [9.336, 0.593, 14.301], [3.783, 0.12, 7.472], [2.999, 4.497, 10.126], [3.461, 9.398, 6.441], [9.038, 7.636, 11.227], [7.291, 8.768, 8.983], [8.755, 1.414, 7.968], [10.131, 6.608, 10.561], [8.154, 3.214, 15.781], [7.941, 4.0, 10.545], [8.776, 2.111, 14.722], [5.251, 4.598, 11.964], [2.096, 7.242, 5.572], [6.136, 8.044, 8.093], [7.091, 1.838, 5.839], [4.774, 3.034, 12.4], [9.135, 4.276, 7.188], [0.604, 6.722, 6.059], [6.324, 7.329, 6.629], [3.176, 3.6, 8.823], [2.663, 3.386, 13.931], [10.108, 0.714, 12.86], [7.604, 2.437, 10.145], [7.843, 4.937, 9.206], [9.776, 2.42, 5.693], [7.705, 8.023, 10.365], [1.693, 8.337, 9.482], [1.421, 3.504, 6.858], [3.222, 7.095, 7.894], [9.359, 4.201, 11.325], [3.409, 7.758, 6.416], [8.639, 8.682, 8.024], [10.039, 5.6, 11.917], [4.869, 7.239, 5.908], [3.507, 9.328, 11.361], [10.0, 7.893, 5.794], [8.78, 8.806, 6.375], [1.31, 10.495, 10.667], [7.026, 10.352, 9.231], [6.82, 4.414, 11.654], [3.081, 2.773, 12.552], [0.778, 5.512, 12.9], [2.407, 3.554, 11.295], [5.224, 0.85, 7.248], [3.758, 9.966, 8.933], [9.384, 4.168, 16.142], [4.467, 4.997, 10.605], [0.204, 5.249, 5.438], [0.657, 6.54, 7.676], [2.563, 9.572, 10.066], [5.748, 2.313, 6.726], [9.337, 0.597, 10.355], [5.794, 0.533, 18.658], [6.227, 2.357, 20.875], [7.945, 2.491, 24.556], [1.359, 7.784, 15.521], [7.363, 6.102, 18.975], [4.757, 4.258, 20.529], [7.456, 9.466, 19.221], [6.632, 5.594, 17.13], [7.74, 0.003, 14.191], [2.695, 5.995, 24.55], [4.636, 7.608, 20.412], [10.386, 2.493, 24.499], [3.648, 2.544, 17.646], [7.947, 5.989, 24.551], [2.688, 9.494, 24.554], [10.34, 7.746, 22.542], [9.091, 7.742, 24.129], [5.183, 1.883, 15.73], [6.504, 9.49, 23.029], [1.02, 2.529, 20.883], [9.092, 0.74, 24.131], [3.687, 5.853, 20.278], [7.617, 4.237, 22.739], [8.525, 4.327, 18.948], [8.416, 0.79, 19.085], [3.838, 0.742, 24.129], [5.09, 0.74, 22.544], [7.62, 0.738, 22.743], [5.366, 3.695, 16.826], [5.091, 7.74, 22.542], [3.838, 7.743, 24.126], [3.841, 4.242, 24.131], [9.983, 0.8, 20.451], [6.254, 9.663, 20.888], [10.322, 6.327, 17.497], [1.255, 5.995, 23.023], [10.138, 7.693, 20.373], [6.208, 5.897, 20.782], [6.505, 5.989, 23.028], [7.618, 7.742, 22.741], [5.09, 4.241, 22.546], [10.342, 0.742, 22.543], [0.793, 0.8, 18.93], [10.387, 5.994, 24.496], [2.093, 2.306, 19.12], [6.865, 3.871, 14.987], [0.72, 8.605, 18.722], [2.368, 7.746, 22.735], [2.37, 0.745, 22.737], [3.653, 9.445, 20.857], [6.504, 2.488, 23.029], [7.51, 2.589, 19.241], [1.252, 9.495, 23.024], [8.998, 2.597, 20.691], [4.777, 0.665, 20.483], [10.382, 9.495, 24.498], [1.255, 2.494, 23.026], [2.693, 2.494, 24.555], [3.159, 8.145, 18.925], [0.867, 6.028, 20.869], [1.1, 9.456, 20.918], [2.97, 9.854, 16.519], [5.129, 9.49, 24.496], [9.092, 4.239, 24.126], [5.135, 2.49, 24.503], [5.137, 5.994, 24.502], [7.94, 9.491, 24.562], [2.369, 4.244, 22.739], [3.652, 2.514, 20.44], [10.074, 4.407, 20.438], [10.341, 4.24, 22.541], [4.403, 0.649, 17.128], [0.752, 3.891, 18.658], [6.052, 7.829, 19.01], [2.87, 1.202, 12.387], [3.211, 0.41, 18.964], [1.509, 4.795, 16.18], [7.187, 9.437, 15.595], [6.162, 1.755, 13.827], [4.309, 4.932, 15.828], [5.602, 9.752, 15.991], [7.45, 7.852, 15.16], [8.616, 7.778, 18.723], [10.073, 10.199, 15.381], [9.002, 9.434, 20.63], [8.887, 6.104, 20.57], [10.115, 8.524, 16.845], [3.96, 7.488, 15.034], [2.636, 9.54, 13.777], [2.214, 9.416, 19.448], [0.202, 4.767, 17.144], [5.787, 3.898, 18.856], [2.771, 8.66, 15.268], [7.418, 2.622, 17.109], [5.958, 6.16, 15.055], [2.541, 5.445, 14.336]]}, "structure_after_r2SCAN": {"cell_angstrom": [10.5, 10.5, 30.0], "elements": "Si Si O O O O Si Si O Si Si Si O O Si O O O O O Si Si Si O Si Si O O Si Si O Si O O O O O Si Si O O O O O O O O O O O Si O Si O O O Si O O O Si O O O O O O O O Si Si O O O O O Hf Hf Hf O O O Hf O O O O O Hf O Hf O Hf O O O O Hf O O Hf O Hf Hf Hf O O Hf Hf O Hf O O O O O Hf O O O O O Hf Hf Hf O Hf O Hf O O O O O O Hf O O O O O Hf O Hf O O O O O V Y O O O O O O O Y O O V V O V O Y Y", "tags": "111011101000100000101010100111110001000011100110010010100101111001100101112111111212122221212121122212221112112222121112212121122211112222221121111111111111111111111111", "positions_angstrom": [[10.408, 10.424, 11.33], [8.148, 1.054, 9.412], [2.082, 5.754, 9.803], [2.651, 1.291, 7.434], [9.895, 8.928, 11.648], [8.104, 9.624, 16.886], [3.696, 10.267, 12.567], [8.625, 1.405, 6.325], [8.829, 6.582, 12.436], [2.862, 2.906, 7.365], [1.826, 6.92, 8.718], [10.411, 3.842, 6.275], [4.884, 5.566, 13.076], [6.499, 3.457, 7.598], [7.624, 4.631, 7.642], [4.256, 3.054, 6.444], [7.015, 5.874, 6.818], [8.949, 10.359, 5.902], [5.195, 0.075, 12.984], [7.37, 8.236, 5.777], [9.423, 0.54, 14.167], [3.783, 0.12, 7.472], [3.045, 4.518, 10.107], [3.461, 9.398, 6.441], [9.079, 7.622, 11.179], [7.291, 8.768, 8.983], [8.755, 1.414, 7.968], [10.149, 6.589, 10.486], [8.247, 3.194, 15.583], [7.983, 3.991, 10.528], [8.788, 2.044, 14.529], [5.298, 4.584, 11.896], [2.096, 7.242, 5.572], [6.136, 8.044, 8.093], [7.091, 1.838, 5.839], [4.836, 3.022, 12.324], [9.135, 4.276, 7.188], [0.604, 6.722, 6.059], [6.324, 7.329, 6.629], [3.176, 3.6, 8.823], [2.723, 3.326, 13.889], [10.217, 0.708, 12.755], [7.636, 2.419, 10.16], [7.843, 4.937, 9.206], [9.776, 2.42, 5.693], [7.723, 8.024, 10.361], [1.676, 8.342, 9.457], [1.421, 3.504, 6.858], [3.222, 7.095, 7.894], [9.412, 4.184, 11.281], [3.409, 7.758, 6.416], [8.639, 8.682, 8.024], [10.095, 5.59, 11.851], [4.869, 7.239, 5.908], [3.514, 9.238, 11.319], [10.0, 7.893, 5.794], [8.78, 8.806, 6.375], [1.356, 10.514, 10.591], [7.026, 10.352, 9.231], [6.878, 4.408, 11.646], [3.153, 2.748, 12.501], [0.851, 5.51, 12.804], [2.47, 3.591, 11.29], [5.224, 0.85, 7.248], [3.758, 9.966, 8.933], [9.524, 4.104, 15.885], [4.54, 4.986, 10.526], [0.204, 5.249, 5.438], [0.657, 6.54, 7.676], [2.578, 9.55, 10.037], [5.748, 2.313, 6.726], [9.359, 0.543, 10.299], [5.93, 0.496, 18.442], [6.366, 2.296, 20.66], [8.092, 2.427, 24.331], [1.433, 7.712, 15.325], [7.503, 6.057, 18.763], [4.893, 4.212, 20.314], [7.602, 9.421, 19.028], [6.769, 5.537, 16.934], [7.857, -0.104, 13.993], [2.842, 5.932, 24.324], [4.78, 7.557, 20.195], [10.533, 2.43, 24.274], [3.781, 2.478, 17.426], [8.094, 5.926, 24.326], [2.835, 9.431, 24.328], [10.487, 7.683, 22.317], [9.238, 7.679, 23.904], [5.327, 1.805, 15.529], [6.651, 9.427, 22.803], [1.162, 2.443, 20.657], [9.239, 0.676, 23.906], [3.826, 5.807, 20.062], [7.764, 4.174, 22.514], [8.669, 4.276, 18.722], [8.562, 0.743, 18.878], [3.985, 0.678, 23.904], [5.238, 0.677, 22.319], [7.767, 0.675, 22.518], [5.467, 3.627, 16.636], [5.238, 7.676, 22.317], [3.986, 7.68, 23.901], [3.988, 4.179, 23.905], [10.128, 0.749, 20.229], [6.382, 9.602, 20.667], [10.402, 6.246, 17.314], [1.402, 5.932, 22.798], [10.285, 7.631, 20.151], [6.348, 5.84, 20.563], [6.652, 5.926, 22.802], [7.766, 7.678, 22.516], [5.238, 4.178, 22.321], [10.489, 0.678, 22.318], [0.946, 0.707, 18.704], [10.534, 5.931, 24.271], [2.228, 2.236, 18.899], [6.954, 3.845, 14.793], [0.857, 8.513, 18.508], [2.516, 7.683, 22.509], [2.517, 0.682, 22.512], [3.78, 9.385, 20.634], [6.651, 2.424, 22.804], [7.651, 2.536, 19.034], [1.399, 9.432, 22.798], [9.138, 2.548, 20.475], [4.912, 0.617, 20.272], [10.53, 9.432, 24.273], [1.402, 2.431, 22.8], [2.84, 2.431, 24.329], [3.313, 8.091, 18.697], [1.005, 5.962, 20.637], [1.257, 9.386, 20.689], [3.067, 9.751, 16.437], [5.276, 9.427, 24.271], [9.239, 4.176, 23.901], [5.282, 2.427, 24.277], [5.284, 5.931, 24.277], [8.087, 9.428, 24.336], [2.516, 4.18, 22.514], [3.79, 2.473, 20.209], [10.203, 4.352, 20.218], [10.488, 4.177, 22.315], [4.54, 0.576, 16.93], [0.865, 3.804, 18.447], [6.196, 7.779, 18.794], [2.973, 1.184, 12.246], [3.365, 0.365, 18.769], [1.633, 4.759, 16.044], [7.293, 9.379, 15.423], [6.321, 1.727, 13.635], [4.416, 4.903, 15.693], [5.693, 9.642, 15.807], [7.602, 7.785, 15.052], [8.75, 7.738, 18.496], [10.169, 10.166, 15.248], [9.148, 9.376, 20.416], [9.023, 6.055, 20.344], [10.201, 8.447, 16.661], [4.055, 7.464, 14.917], [2.761, 9.589, 13.726], [2.356, 9.356, 19.211], [0.299, 4.692, 16.958], [5.922, 3.841, 18.65], [2.851, 8.61, 15.153], [7.539, 2.592, 16.911], [6.046, 6.147, 14.928], [2.647, 5.424, 14.209]]}, "run_times": ["melt and quench of 2 cells with the learned potential PET-MAD, 64 runs (168 atoms): 2,280 to 5,525 s each on 4 vCPUs (AMD EPYC, Intel Xeon).", "r²SCAN relaxation, 128 runs (168 atoms): 89 to 735 s each on 16 vCPUs (AMD EPYC, Intel Xeon).", "HSE06 single point, 4 runs (168 atoms): 454 to 712 s each on 16 vCPUs (AMD EPYC)."]}